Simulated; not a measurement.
{"conductor": "Cu (fcc)", "boundary": "Σ11 (332)[1-10] symmetric tilt boundary", "disorientation_deg": 50.5, "guest": "Al", "series": ["The resistance that guests add to the Σ11 (332)[1-10] symmetric tilt boundary of Cu (fcc)", "The resistance that Al adds to conductors' grain boundaries"], "method": "Landauer transmission at zero bias between two semi-infinite perfect crystals, from plane-wave PAW DFT in our DFT code, in r²SCAN, PBEsol and LAK (the meta-GGA of Lebeda, Aschebrock and Kümmel), all on one structure. The junction's potential comes from a slab of 142 atoms, with about 15 Å or more of each crystal, k-points that span 38 Å or more, a Gaussian smearing of 0.1 eV and no search for lower electronic states. Each crystal's potential comes from a bulk run of its own. The plane waves fade out smoothly around 450 eV in r²SCAN, 360 eV in PBEsol and 570 eV in LAK. The conductance per area, G, is averaged over the electrons' energies at 300 K, with the atoms at rest, and is summed over 1,268 inequivalent k-points in r²SCAN, which the program refined. With G₁ and G₂ the perfect crystals' ballistic conductances, the specific resistance is 1/G − (1/G₁ + 1/G₂)/2, a formula that takes the arriving electrons' directions to be randomised. 1 fΩ m² is 10⁻¹⁵ Ω m². Those sizes and methods are of the cell with 3.34 guests per nm². The clean boundary has the same cutoffs, in its own repeat.", "structure_found_by": "The clean boundary is flat, ordered and at 0 K. 1,352 trials on interatomic potentials, ranked by the learned potential PET-MAD, proposed its forms. r²SCAN relaxed the best in a periodic bicrystal, whose boundaries are about 12 Å apart, and this is the lowest that ended soundly, or the simplest that ties with it. It was then set between two perfect crystals at r²SCAN's lattice, which were held at the offset of that bicrystal's grains, and r²SCAN relaxed the 25 Å between them again, in a slab with about 7 Å or more of each. At 0.83 guests per nm², a learned potential proposed the guest's sites, r²SCAN relaxed 9 of them, and the lowest sound one was taken. Each denser cell starts from that site in a smaller repeat, with no new search, so it needn't be the lowest form at its coverage, and whether it would form wasn't calculated. Every cell was relaxed as a bicrystal with guests at one of its two boundaries, whose grains could part and slide, and then between perfect crystals as the clean one was. The guests are an ordered array, and not a random one. The dilute guest had no moment over 0.1 μB, so no cell has spin.", "tests": "On 15 ordered grain boundaries in 11 conductors, 25 Å of each crystal in the slab changed the resistance by at most 0.5%. Relaxing a region about 10 Å thicker around each of those boundaries changed its resistance by at most 2%. As a second code, SIESTA with TBtrans repeated 200 of our smaller ordered boundaries in PBEsol, on the same structures and by the same formula. Of those, 95 had a guest, and 183 were drawn at random. It gave no result on 2 more. Our DFT code's whole resistance differed from SIESTA's by a median 1.3%, and by at most 20%. In seven null tests, in which the guest was the host's own atom in a shaken supercell, the resistance came within 1.5% of the clean boundary's, and our margin for a real change is twice that. Without the refined run, what the guests add in the main method moved by a median 0.2% of the clean boundary's resistance, and by at most 3%, in 51 cells of 19 cases. A null test at copper's coherent twin was then 3.6% off, so without that run the margin is 7% at a boundary that reflects under a tenth.", "lab_check": "We found no usable measurement of what a known amount of an impurity adds to a boundary's resistance. On elemental metals' clean boundaries this method missed its lab check, as in earlier studies, since real polycrystals resisted up to several times as much.", "the_dilute_site": {"about": "In r²SCAN, PBEsol and RPBE, on r²SCAN's structures, scaled to each method's lattice, at a fixed length and at 0 K. A negative energy favours the boundary over the guest's lowest site in the bulk. In 20 tests, twice the area moved such an energy by about 0.04 eV on average (3 to 6% of the mean size), and by 0.2 eV at most. The lab check above isn't of these energies.", "sort": "in place of Cu", "distance_from_the_boundary's_plane_A": 1.44, "segregation_energy_eV": {"r²SCAN": -0.12, "PBEsol": -0.16, "RPBE": -0.07}}, "by_coverage": [{"guests_per_nm2": 0.83, "guests'_spacing_along_their_rows_and_between_those_A": [10.1, 11.9], "doubts": ["Some of these results are doubtful; see the notes after them."], "results": {"r²SCAN": {"specific_resistance_fOhm_m2": 0.183, "conductance_per_fOhm_m2": 0.9302, "perfect_crystal's_ballistic_conductance_per_fOhm_m2": 1.12, "percent_of_channels_reflected": 17.1, "program's_estimate_of_the_k_sum's_error_in_the_conductance_percent": 0.4}, "PBEsol": {"specific_resistance_fOhm_m2": 0.181, "conductance_per_fOhm_m2": 0.932, "perfect_crystal's_ballistic_conductance_per_fOhm_m2": 1.12, "percent_of_channels_reflected": 16.9, "program's_estimate_of_the_k_sum's_error_in_the_conductance_percent": 0.4}, "LAK": {"specific_resistance_fOhm_m2": 0.189, "conductance_per_fOhm_m2": 0.9246, "perfect_crystal's_ballistic_conductance_per_fOhm_m2": 1.12, "percent_of_channels_reflected": 17.5, "program's_estimate_of_the_k_sum's_error_in_the_conductance_percent": 0.4}}, "clean_boundary's_specific_resistance_fOhm_m2": {"r²SCAN": 0.183, "PBEsol": 0.182, "LAK": 0.187}, "added_resistance_fOhm_m2": {"r²SCAN": 0.001, "PBEsol": 0.0, "LAK": 0.002}, "added_as_percent_of_the_clean": {"r²SCAN": 0, "PBEsol": 0, "LAK": 1}, "agreement": "The change is within our margin of 3% in every method.", "in_r²SCAN": {"guest's_neighbours_within_1.25_times_its_shortest_bonds_A": {"Cu": [2.52, 2.52, 2.54, 2.54, 2.59, 2.59, 2.61, 2.61, 2.73, 2.73, 2.82, 2.95]}, "widening_over_the_clean_boundary_A": 0.02, "grains'_slide_from_the_start_A": 0.0, "largest_change_in_a_distance_under_3.5_A_from_the_start_A": 0.02, "guest's_Bader_charge_e": 1.54}, "notes_on_the_results": {"doubts": ["In r²SCAN and PBEsol and LAK this cell or the clean one lacks the second, refined self-consistent run, so their difference is less sure."]}}, {"guests_per_nm2": 3.34, "guests'_spacing_along_their_rows_and_between_those_A": [2.5, 11.8], "doubts": ["Some of these results are doubtful; see the notes after them."], "results": {"r²SCAN": {"specific_resistance_fOhm_m2": 0.215, "conductance_per_fOhm_m2": 0.9042, "perfect_crystal's_ballistic_conductance_per_fOhm_m2": 1.12, "percent_of_channels_reflected": 19.4, "program's_estimate_of_the_k_sum's_error_in_the_conductance_percent": 0.3}, "PBEsol": {"specific_resistance_fOhm_m2": 0.21, "conductance_per_fOhm_m2": 0.9081, "perfect_crystal's_ballistic_conductance_per_fOhm_m2": 1.12, "percent_of_channels_reflected": 19.1, "program's_estimate_of_the_k_sum's_error_in_the_conductance_percent": 0.3}, "LAK": {"specific_resistance_fOhm_m2": 0.224, "conductance_per_fOhm_m2": 0.8956, "perfect_crystal's_ballistic_conductance_per_fOhm_m2": 1.12, "percent_of_channels_reflected": 20.1, "program's_estimate_of_the_k_sum's_error_in_the_conductance_percent": 0.3}}, "clean_boundary's_specific_resistance_fOhm_m2": {"r²SCAN": 0.183, "PBEsol": 0.182, "LAK": 0.187}, "added_resistance_fOhm_m2": {"r²SCAN": 0.033, "PBEsol": 0.028, "LAK": 0.038}, "added_as_percent_of_the_clean": {"r²SCAN": 18, "PBEsol": 16, "LAK": 20}, "agreement": "All 3 methods with a value have it raise the resistance, by 16% to 20%.", "in_r²SCAN": {"guest's_neighbours_within_1.25_times_its_shortest_bonds_A": {"Cu": [2.53, 2.53, 2.61, 2.61, 2.61, 2.61, 2.74, 2.74, 2.87, 2.98], "Al": [2.53, 2.53]}, "widening_over_the_clean_boundary_A": 0.05, "grains'_slide_from_the_start_A": 0.03, "largest_change_in_a_distance_under_3.5_A_from_the_start_A": 0.08, "guest's_Bader_charge_e": "left out, as the program doubted its basins"}, "notes_on_the_results": {"doubts": ["In r²SCAN and PBEsol and LAK this cell or the clean one lacks the second, refined self-consistent run, so their difference is less sure."]}}], "the_boundary": {"about": "In r²SCAN, for the clean boundary in the periodic bicrystal. A bond joins atoms within 3.05 Å. An atom is disturbed if its neighbours lie, as a root mean square, over a tenth of the shortest bond from their places in either grain.", "lattice_constants_A": [3.576, 3.576, 3.576], "energy_J_m2": 0.771, "excess_volume_A3_per_A2": 0.24, "repeat's_area_A2": 30.0, "the_boundary's_plane_is": "a glide plane", "disturbed_atoms_per_nm2": 40.0, "net_bonds_missing_per_nm2": 13.3, "shortest_distances_A": {"bicrystal": {"Cu–Cu": 2.35}, "bulk": {"Cu–Cu": 2.53}}}, "structure_at_3.34_guests_per_nm2": {"guest's_place_among_the_atoms_between_counted_from_0": 27, "repeat_in_the_plane_A": [[2.5284, 0.0, 0.0], [0.0, 11.8591, 0.0]], "lower_crystal": {"fills_the_heights_below_A": -0.263, "vectors_A": [[-2.5284, 0.0, 0.0], [0.0, -11.8591, 0.0], [1.2642, 2.1562, 0.3812]], "atoms_A": [["Cu", 0.001, 8.884, 6.026]]}, "atoms_between_A": [["Cu", 0.001, 9.964, -0.075], ["Cu", 1.265, 0.257, 0.311], ["Cu", 0.001, 2.41, 0.693], ["Cu", 1.265, 4.57, 1.066], ["Cu", 0.001, 6.732, 1.449], ["Cu", 1.265, 8.89, 1.83], ["Cu", 0.001, 11.041, 2.224], ["Cu", 1.265, 1.327, 2.609], ["Cu", 0.001, 3.49, 2.97], ["Cu", 1.265, 5.654, 3.345], ["Cu", 0.001, 7.818, 3.732], ["Cu", 1.265, 9.968, 4.128], ["Cu", 0.001, 0.245, 4.534], ["Cu", 1.265, 2.408, 4.879], ["Cu", 0.001, 4.572, 5.24], ["Cu", 1.265, 6.74, 5.622], ["Cu", 0.001, 8.906, 6.029], ["Cu", 1.265, 11.024, 6.471], ["Cu", 0.001, 1.334, 6.801], ["Cu", 1.265, 3.491, 7.144], ["Cu", 0.001, 5.647, 7.508], ["Cu", 1.265, 7.834, 7.885], ["Cu", 0.001, 9.932, 8.432], ["Cu", 1.265, 0.282, 8.723], ["Cu", 0.001, 2.456, 9.069], ["Cu", 1.265, 4.568, 9.424], ["Cu", 0.001, 6.791, 9.73], ["Al", 1.265, 8.808, 10.583], ["Cu", 0.001, 11.086, 10.634], ["Cu", 1.265, 1.501, 10.981], ["Cu", 0.001, 3.577, 11.496], ["Cu", 1.265, 5.746, 11.534], ["Cu", 1.265, 11.719, 12.667], ["Cu", 0.001, 9.534, 12.746], ["Cu", 1.265, 7.42, 13.216], ["Cu", 0.001, 5.157, 13.561], ["Cu", 1.265, 2.934, 13.678], ["Cu", 0.001, 0.911, 14.445], ["Cu", 1.265, 10.551, 14.781], ["Cu", 0.001, 8.42, 15.114], ["Cu", 1.265, 6.23, 15.46], ["Cu", 0.001, 4.024, 15.753], ["Cu", 1.265, 1.947, 16.272], ["Cu", 0.001, 11.628, 16.676], ["Cu", 1.265, 9.462, 17.038], ["Cu", 0.001, 7.298, 17.372], ["Cu", 1.265, 5.125, 17.704], ["Cu", 0.001, 3.005, 18.145], ["Cu", 1.265, 0.85, 18.555], ["Cu", 0.001, 10.539, 18.936], ["Cu", 1.265, 8.371, 19.296], ["Cu", 0.001, 6.208, 19.639], ["Cu", 1.265, 4.069, 20.044], ["Cu", 0.001, 1.92, 20.447], ["Cu", 1.265, 11.616, 20.83], ["Cu", 0.001, 9.45, 21.203], ["Cu", 1.265, 7.287, 21.566], ["Cu", 0.001, 5.141, 21.948], ["Cu", 1.265, 2.99, 22.346], ["Cu", 0.001, 0.83, 22.729], ["Cu", 1.265, 10.527, 23.108], ["Cu", 0.001, 8.366, 23.483], ["Cu", 1.265, 6.213, 23.864], ["Cu", 0.001, 4.06, 24.249]], "upper_crystal": {"fills_the_heights_above_A": 24.438, "vectors_A": [[2.5284, 0.0, 0.0], [0.0, 11.8591, 0.0], [-1.2642, -2.1562, 0.3812]], "atoms_A": [["Cu", 0.001, 2.979, 18.149]]}}, "run_times": ["r²SCAN relaxation between two leads, in our DFT code (100 atoms): 18 s on one H200.", "r²SCAN relaxation of a bicrystal and its third vector, in our DFT code, 2 runs (248 atoms): 211 to 570 s each on 32 vCPUs (Intel Xeon).", "r²SCAN relaxation between two leads, in our DFT code, in which at least one calculation stopped for want of memory: 1,117 s on 32 vCPUs (Intel Xeon).", "r²SCAN relaxation between two leads, in our DFT code, 2 runs (100 to 400 atoms): 392 to 1,119 s each on 32 vCPUs (AMD EPYC, AMD EPYC 9755).", "r²SCAN transmission in our DFT code (568 atoms): 1,609 s on one H100.", "PBEsol transmission in our DFT code (568 atoms): 1,304 s on one H100.", "LAK transmission in our DFT code (568 atoms): 4,452 s on one H100.", "r²SCAN transmission in our DFT code, 2 runs (142 atoms): 569 to 3,488 s each on 32 vCPUs (AMD EPYC).", "PBEsol transmission in our DFT code, 2 runs (142 atoms): 1,236 to 4,552 s each on 32 vCPUs (AMD EPYC 9755, Intel Xeon).", "LAK transmission in our DFT code, 2 runs (142 atoms): 1,920 to 5,435 s each on 32 vCPUs (AMD EPYC 9755, Intel Xeon).", "r²SCAN relaxation of a bicrystal and its third vector, in our DFT code, 2 runs (62 atoms): 63 to 155 s each on 16 vCPUs (AMD EPYC 9755, Intel Xeon Platinum 8375C)."]}